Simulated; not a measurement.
{"formula": "Mg2HfTi", "space_group": "R3m", "property": "orbital make-up of the electronic states", "method": {"name": "r²SCAN, with Löwdin's projections of the states", "program": "our DFT code", "known_error": "In our tests on 61 crystals, our DFT code and VASP agreed within 0.05 eV on a centre and 1 point on a share nine times in ten, but another choice of orbitals often changes a share by 10 to 60% of itself, and typically moves a centre by 0.1 eV, or by 0.3 for an early metal's d and 0.7 for a metal's p."}, "notes": ["Our DFT code projects the states on free atoms' orbitals, made orthogonal by Löwdin's method, and our own script averages over energy, so counts and shares are approximate.", "A shell's centre is the mean energy of the middle 80% of its filled states, over all its element's atoms, and its marks are the means around their 10% and 90% points. Its count includes its share of the bonds, so a formally empty shell has one too.", "Energies are from the Fermi level, and states are counted down to −17 eV. A shell may have gaps between its marks, so its centre is a mean and needn't be a level. Weight in a distant band can pull a mark far out, and the centre too.", "Densities of states are of both spins, and are converged to about 5%, except beside narrow peaks and in dips. Those at the Fermi level are averaged over about 0.1 eV, so beside a steep edge they take in its tail.", "The rest of the states lies in shells that aren't named, such as most elements' outer s, or in no orbital, as between the atoms. Most metals' empty p shells aren't projected on, so their neighbours' counts and shares take in part of that weight.", "These states are calculated without spin–orbit coupling, which would split Hf 5d."], "structure": {"cell": {"a": 3.115, "c": 30.146}, "sites": [["Mg", "3a", 0, 0, 0], ["Mg", "3a", 0, 0, 0.4204], ["Hf", "3a", 0, 0, 0.5786], ["Ti", "3a", 0, 0, 0.8366]], "relaxed_in": "r²SCAN", "starting_structure": "a calculated one from the Alexandria database"}, "values": {"filled_shells": {"Hf 5d": {"electrons_per_atom": 3.3, "centre_eV": -1.77, "lower_mark_eV": -3.3, "upper_mark_eV": -0.5}, "Ti 3d": {"electrons_per_atom": 2.9, "centre_eV": -1.3, "lower_mark_eV": -2.7, "upper_mark_eV": -0.4}}, "states_at_the_fermi_level_per_eV_per_atom": 0.49, "mean_states_per_eV_per_atom_in_ranges_from_the_fermi_level": {"−1.5 to 0 eV": 0.8, "−0.3 to 0 eV": 0.41, "0 to 0.3 eV": 0.74, "0 to 1.5 eV": 1.23}, "shares_at_the_fermi_level_percent": {"Ti 3d": 42, "Hf 5d": 29, "the rest": 29}, "states_at_the_fermi_level_per_eV_per_atom_of_its_element": {"Hf 5d": 0.56, "Ti 3d": 0.83}}, "ground_state": {"method": "r²SCAN", "program": "our DFT code", "energy_above_hull_meV_per_atom": 84, "magnetic_order": "none"}, "notes_on_the_results": {"notes": ["Within 1.5 eV of the Fermi level the density of states, per eV and atom and averaged over about 0.1 eV, is highest (1.76) at +0.90 eV. It stays above half of that from +0.23 to +1.38 eV. Within 1.5 eV of the Fermi level it is lowest (0.36) at −0.80 eV."]}, "run_times": {"this_property": ["Our DFT code, r²SCAN single point with density of states (4 atoms, 13×13×13 k-mesh, 24×24×24 k-mesh for the density of states): 28 s on 16 vCPUs (AMD EPYC)."]}}